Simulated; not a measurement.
{"formula": "Na(CH4ON2)Cl·H2O", "space_group": "C2", "property": "Seebeck coefficient against doping and temperature", "of": {"carriers": "holes"}, "method": {"name": "Boltzmann equation at a constant relaxation time, on HSE06's bands with spin–orbit coupling, as our own script fitted them to its levels and r²SCAN's", "program": "The DFT code and BoltzTraP2 26.3.1", "known_error": "In our only tests with gaps over 1 eV in r²SCAN, on three oxides and TiCoSb, whose gaps reach 2.2 eV, it fell short of all 14 measured coefficients, typically by a third. Our checks add no k-points between the lines that a note describes, so a value can occasionally be off by several times what they show, above all where many bands cross near an edge, as in a supercell."}, "notes": ["Each mass is that of one parabolic band with as many holes and the same conductivity or Seebeck coefficient.", "While one sign of carrier conducts, the coefficient depends on how the relaxation time changes with energy, and not on its length. The second set of values has scattering in proportion to the density of states, which in doped crystals missed measurements by more, nearly always falling short, and sometimes had the wrong sign.", "Doping only moves the Fermi level in the static crystal's bands, which is crude at 10²¹ per cm³. Phonon drag and polarons are left out, and whether the crystal can be so doped or so heated isn't calculated.", "The remaining notes are on the crystal's structure and ground state.", "The gap in r²SCAN+rVV10 is typically 20 to 30% too narrow, by our tests."], "caution": "Some of these results are doubtful; see the notes after them.", "structure": {"cell": {"a": 18.275, "b": 5.074, "c": 6.353, "beta": 109.27}, "sites": [["Na", "4c", 0, 0, 0.2379], ["C", "4c", 0.1622, 0.7943, 0.1704], ["O", "2a", 0, 0.3517, 0], ["O", "2b", 0, 0.6836, 0.5], ["O", "4c", 0.0895, 0.8001, 0.0839], ["N", "4c", 0.1976, 0.6233, 0.3338], ["N", "4c", 0.2073, 0.963, 0.105], ["H", "4c", 0.0433, 0.4763, 0.0413], ["H", "4c", 0.0441, 0.563, 0.5461], ["H", "4c", 0.165, 0.4971, 0.389], ["H", "4c", 0.1823, 0.0683, 0.9642], ["H", "4c", 0.2559, 0.6006, 0.3861], ["H", "4c", 0.2343, 0.4527, 0.8289], ["Cl", "4c", 0.117, 0.2161, 0.6066]], "relaxed_in": "r²SCAN+rVV10", "starting_structure": "a measured one from the Crystallography Open Database"}, "values": {"net_doping_per_cm3": [1e+18, 1e+19, 1e+20, 1e+21], "seebeck_coefficient_microvolt_per_K": {"300 K": [737, 538, 341, 151], "600 K": [793, 595, 396, 197], "900 K": [813, 614, 416, 214]}, "seebeck_coefficient_with_scattering_by_density_of_states_microvolt_per_K": {"300 K": [717, 519, 321, 133], "600 K": [787, 589, 391, 196], "900 K": [817, 619, 420, 222]}, "seebeck_coefficient_by_axis_microvolt_per_K": {"best conducting": {"300 K": [744, 545, 348, 162], "600 K": [802, 604, 406, 206], "900 K": [820, 621, 422, 221]}, "second": {"300 K": [727, 528, 330, 131], "600 K": [772, 574, 375, 174], "900 K": [792, 594, 395, 193]}, "third": {"300 K": [null, null, null, null], "600 K": [null, null, null, null], "900 K": [null, null, null, null]}}, "conductivity_over_relaxation_time_1e18_per_ohm_m_s": {"300 K": [0.0057, 0.057, 0.57, 5.3], "600 K": [0.0048, 0.048, 0.48, 4.6], "900 K": [0.0041, 0.041, 0.41, 3.9]}, "conductivity_over_relaxation_time_by_axis_1e18_per_ohm_m_s": {"best conducting": {"300 K": [0.011, 0.11, 1.1, 11], "600 K": [0.01, 0.1, 1.0, 9.9], "900 K": [0.009, 0.089, 0.89, 8.6]}, "second": {"300 K": [0.0058, 0.058, 0.57, 5.2], "600 K": [0.0043, 0.043, 0.42, 3.8], "900 K": [0.0033, 0.033, 0.33, 3.0]}, "third": {"300 K": [null, null, null, null], "600 K": [null, null, null, null], "900 K": [null, null, null, null]}}, "fermi_level_below_the_valence_band_top_eV": {"300 K": [-0.17, -0.11, -0.05, 0.03], "600 K": [-0.38, -0.26, -0.14, -0.01], "900 K": [-0.6, -0.42, -0.24, -0.05]}, "conductivity_mass_in_electron_masses": {"300 K": [4.9, 5.0, 5.0, 5.3], "600 K": [5.8, 5.8, 5.9, 6.1], "900 K": [6.9, 6.9, 6.9, 7.2]}, "seebeck_mass_in_electron_masses": {"300 K": [6.6, 6.6, 6.5, 6.2], "600 K": [5.1, 5.1, 5.1, 4.7], "900 K": [3.9, 3.9, 3.9, 3.6]}, "highest_power_factor_over_relaxation_time_1e10_W_per_m_K2_s": {"300 K": 12, "600 K": 18, "900 K": 18}, "doping_at_that_power_factor_per_cm3": {"300 K": 9e+20, "600 K": 1e+21, "900 K": 1e+21}, "seebeck_coefficient_at_that_power_factor_microvolt_per_K": {"300 K": 163, "600 K": 197, "900 K": 214}, "gap_of_these_bands_eV": 6.57}, "ground_state": {"method": "r²SCAN+rVV10", "program": "dft", "energy_above_hull_meV_per_atom": 20, "magnetic_order": "none"}, "notes_on_the_results": {"notes": ["The bands are r²SCAN's, corrected by a fit to HSE06's own levels at 43 k-points. Near the edges the fit misses a point that is left out of it by about 3 meV, on average.", "The bands have a gap of 6.57 eV, against a gap of 5.62 eV in r²SCAN with spin–orbit coupling.", "Within 0.3 eV of their top, the valence bands have maxima at a point near k = (0.99, 0.4, 0) (2 valleys). Here k is in the reciprocal axes of the conventional cell. Valleys with a barrier of under 15 meV between them count as one. Where two bands cross, the interpolation can make the crossing look like a valley.", "The sums count the calculated bands' states within 1.2 eV of the band edges, with BoltzTraP2's limit on the Fermi function's argument (fd._FD_XMAX) set to 60. For the second set, our script finds the mean squared velocity at each energy in bins of 0.005 meV, on up to eight randomly shifted k-meshes.", "BoltzTraP2 interpolated the bands from 1,313 k-points that symmetry leaves distinct, and misses further points near the edges by about 1 meV. The crystal's lattice planes lie up to 8.6 Å apart, so each k-point near a band edge was put on a line of 16 across the zone, at right angles to those planes. As a check, the sums were repeated with lines of half as many, and with a Fourier series that is smoother from one line to the next, each time with other random shifts. That changes the given tables of Seebeck coefficients and conductivities by 4% or less, with a coefficient's size taken as at least 86 μV/K and at most 500. Any that it changes by over 5%, or doesn't give, is null, as is an axis's coefficient wherever its conductivity is. So is any mass or power factor that rests on one, or itself changes by over 10%, or whose best doping isn't settled. The values along an axis are null wherever it conducts under 2% as well as the best, since the fit's errors of a few meV can exceed the bands' own dispersion along it.", "The values without an axis are for grains of all orientations side by side. In so low a symmetry the axes are the conductivity's principal ones, which are found anew at each doping and temperature. It can conduct under 5% as well along the third as it does at best, so the coefficient there is of little use.", "The highest power factor is sought among the dopings of 10¹⁷ to 10²¹ per cm³ that give the coefficient the carriers' own sign, and leave the Fermi level within 0.5 eV of the gap. At 600 and 900 K it is still rising at one of those limits.", "The remaining notes are on the crystal's structure and ground state.", "Its volume ends 6% smaller than in the measured structure from which it began. The calculation leaves out thermal and zero-point expansion."]}, "run_times": {"this_property": ["r²SCAN single point (26 atoms, 36 k-points): 12 s on 4 vCPUs (AMD EPYC).", "r²SCAN single point (26 atoms, 144 k-points): 9 s on 16 vCPUs (AMD EPYC).", "r²SCAN single point with band energies (26 atoms, 36 k-points, bands at 86 k-points): 14 s on 16 vCPUs (AMD EPYC).", "r²SCAN single point with band energies (26 atoms, 36 k-points, bands at 14 k-points): 16 s on 4 vCPUs (AMD EPYC).", "r²SCAN+SOC single point with band energies, 6 runs (26 atoms, 36 k-points): from 15 s (bands at 6 k-points) to 51 s (bands at 111 k-points) on 16 vCPUs (AMD EPYC), summing to 3.4 min.", "Gaussian-process model of a hybrid's correction to the bands, 3 runs: 2 to 3 s each on 4 vCPUs (AMD EPYC), summing to 8 s.", "HSE06+SOC single point with band energies, 2 runs (26 atoms, 15 k-points, light settings): 2.0 min (bands at 16 k-points) and 2.6 min (bands at 21 k-points) on 16 vCPUs (AMD EPYC).", "r²SCAN+SOC single point with band energies, 8 runs (26 atoms, 36 k-points): from 84 s to 3.3 min (both of those: bands at 132 k-points) on 16 vCPUs (Intel Xeon), summing to 18 min.", "BoltzTraP2, band interpolation and Boltzmann transport, 3 runs (26 atoms, 28 bands): from 46 s (665 irreducible k-points) to 59 s (1,313 irreducible k-points) on 4 vCPUs, summing to 2.6 min.", "BoltzTraP2, band interpolation and search for valleys (26 atoms, 28 bands, 265 irreducible k-points): 3 s on 4 vCPUs (AMD EPYC).", "Together these used 7.3 vCPU-hours."]}}